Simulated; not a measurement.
{"formula": "AuSn4", "space_group": "Ccce", "property": "dilute substitutional solute", "of": {"solute": "Si"}, "method": {"name": "r²SCAN supercell, relaxed in a fixed cell and corrected for its strain", "program": "dft", "known_error": "In pure non-magnetic metals, plain r²SCAN missed 22 measured heats of solution by 0.13 eV on average and up to 0.5, 32 changes of volume by 0.6 Å³ and up to 3.8, with transition metals' the worst, and 18 bindings with a vacancy by 0.07 eV and up to 0.2, and all three heats at saturation were 0.3 to 0.7 eV too high; no compound was checked."}, "notes": ["One atom of Si took the place of one of Sn or Au in a supercell of 60 atoms that repeats every 11.9 Å, and the atoms were relaxed in the fixed cell. Each of two unlike sites was calculated.", "The values leave out spin–orbit coupling.", "The remaining notes are on the crystal's structure and ground state.", "r²SCAN puts grey tin, the reference for Sn, about 0.1 eV per atom too far below white tin, the metal (against the real difference in Mehl et al., arXiv:2010.07168). So a metal's formation energy can be about 0.1 eV too high for each Sn atom, as our fit to measured intermetallics also finds, with a wide scatter. That changes its energy above the hull only where elemental Sn is a competing phase."], "structure": {"origin_choice": 2, "cell": {"a": 6.577, "b": 11.854, "c": 6.538}, "sites": [["Au", "4a", 0, 0.25, 0.25], ["Sn", "16i", 0.1647, 0.1194, 0.5852]], "relaxed_in": "r²SCAN", "starting_structure": "a calculated one from the Materials Project"}, "values": {"replaces": "Sn", "heat_of_solution_from_its_element_eV": 0.81, "chemical_potential_of_the_replaced_atom_for_that_heat_from_its_element_eV": 0.0, "heat_of_solution_at_saturation_eV": 0.81, "change_of_volume_Å3_per_solute_atom": -9.4}, "ground_state": {"method": "r²SCAN", "program": "dft", "energy_above_hull_meV_per_atom": 85, "magnetic_order": "none"}, "notes_on_the_results": {"notes": ["Its heat of solution on Sn is 0.81 eV, counted from Si (space group Fd-3m). By these energies the host lies above a mixture of other phases, and so can't grow in equilibrium. The conditions that those would set stand in for its growth, with a chemical potential, counted from the element at 0 K, of 0.00 eV for Sn. The heat would be 1.26 eV on Au. None of the compounds of Si that were calculated would form first in that growth, so the heat at saturation is the same. The higher the heat at saturation, the less dissolves. The host lies 85 meV per atom above its competing phases of other formulas, and is taken as level with them for the chemical potentials, which is a convention: setting them by the host and some of those phases could move a heat by many times that much.", "With the Si on Sn, relaxing moves the nearest atoms: 2 Au by 0.22 Å inwards on average; 6 Sn by between 0.34 Å inwards and 0.04 Å outwards. The Si ends 0.18 Å off the site, and as nearest neighbours has 2 Au at 2.57 to 2.60 Å and 7 Sn at 2.82 to 3.55 Å. By the cell's stress and the host's bulk modulus, each atom of Si would shrink the crystal by 9.4 Å³, or 37% of a mean atom's volume. This state has no moments, and no run started with one on the solute.", "On Au the Si would change the volume by +2.6 Å³, and has 8 Sn at 2.90 to 2.94 Å.", "No site between the atoms was calculated. Each cell was relaxed again after the Si had been pushed 0.3 Å off its place, so that no symmetry could hold it. That gained no more than 0.02 eV. A lower form may still have been missed. Zero-point motion and the entropy of vibrations are left out."]}, "run_times": {"this_property": ["Choice of a supercell: 2 s on 16 vCPUs (AMD EPYC).", "r²SCAN single point, 5 runs: from 15 s (10 atoms, 750 k-points) to 7.0 min (60 atoms, 5×5×5 k-mesh) on 16 vCPUs (AMD EPYC), summing to 11 min.", "r²SCAN relaxation in a fixed cell, 6 runs (60 atoms, 16 k-points): from 68 s (4 steps) to 2.2 min (5 steps) on 16 vCPUs (AMD EPYC), summing to 10 min.", "Together these used 5.8 vCPU-hours.", "Its runs, timed or not, include those on the perfect crystal, but not any shared ones behind its elements' energies and its competing phases."]}}